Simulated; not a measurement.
{"formula": "MgPd2", "space_group": "Pnma", "property": "vacancy", "of": {"defect": "Mg vacancy", "charge": 0}, "method": {"name": "r²SCAN supercell, relaxed in a fixed cell", "program": "dft", "known_error": "In 25 pure metals the vacancy's energy was 0.3 eV from the measured one on average and up to 1.1 eV off; no alloy or metallic compound was checked, and of magnetic compounds only two oxides, whose O vacancies were 0.3 and 0.9 eV too high."}, "notes": ["It is in a supercell of 48 atoms that repeats every 9.8 Å.", "In the compound the chemical potential of Mg is at most its element's, and wherever it is lower, the vacancy costs less by as much."], "values": {"formation_energy_with_its_atom_put_in_its_element_eV": 3.0, "the_same_with_no_atom_moved_eV": 3.13, "element_as": "hcp Mg (space group P6_3/mmc)", "change_of_net_moment_muB": 0.0}, "structure": {"cell": {"a": 5.47, "b": 4.146, "c": 8.089}, "sites": [["Mg", "4c", 0.1664, 0.25, 0.0979], ["Pd", "4c", 0.0694, 0.25, 0.7643], ["Pd", "4c", 0.1571, 0.25, 0.4272]], "relaxed_in": "r²SCAN", "starting_structure": "a calculated one from the Materials Project"}, "ground_state": {"method": "r²SCAN", "program": "dft", "energy_above_hull_meV_per_atom": 0, "magnetic_order": "none"}, "notes_on_the_results": {"notes": ["Relaxing moves the nearest atoms: 10 Pd by between 0.14 Å inwards and 0.04 Å outwards; 2 Mg by 0.02 Å inwards.", "A learned potential (PET-OMat) gave DFT its first guess, and found no other low minimum by pushing the atoms around this vacancy."]}, "run_times": {"this_property": ["The learned potential PET-OMat, relaxations of a supercell with a vacancy (47 atoms, 1 defect position): 27 s on 16 vCPUs (Intel Xeon).", "r²SCAN relaxation in a fixed cell, 2 runs (3×3×3 k-mesh, 4 steps): 47 s (47 atoms) and 50 s (48 atoms) on 16 vCPUs (AMD EPYC).", "r²SCAN single point, 5 runs: from 17 s (12 atoms, 864 k-points) to 2.5 min (47 atoms, 6×6×6 k-mesh) on 16 vCPUs (AMD EPYC), summing to 5.6 min.", "r²SCAN single point (12 atoms, 108 k-points): 13 s on 4 vCPUs (Intel Xeon).", "Together these used 2.1 vCPU-hours.", "Its runs, timed or not, include those on the perfect crystal, but not any shared ones behind its element's energy."]}}